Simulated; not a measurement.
{"property": "hyperfine couplings of a paramagnetic defect, as ESR and ENDOR would see them", "host": "4H-SiC", "formula": "SiC", "defect": "Mg on a site of Si next to an interstitial H", "symbol": "Mg_Si–H_i", "charge": 1, "spin_S": "1", "lies_on": "the quasi-cubic site of Si", "method": "Every coupling is calculated by DFT, and not measured, in the plane-wave PAW program VASP 6.6.1 (a patched build), with the tensors as in Szász, Hornos, Marsman and Gali (Phys. Rev. B 88, 075202). Each is under its method's name: the screened hybrid HSE06; DD-PBE0, an unscreened hybrid with a share of 1/ε∞ = 0.151 of exact exchange (with ε∞ from r²SCAN in our DFT code); the meta-GGA r²SCAN; or the GGA PBEsol. With less exact exchange a trapped carrier tends to spread further. The cell has 160 sites, on r²SCAN's lattice from our DFT code, with the Γ point alone, a cutoff of 405 eV and the PAW files C, H, Mg_pv and Si_GW. The starting structure and the spin came from an earlier search over sites, shapes and spins, in r²SCAN and HSE06 in our DFT code. HSE06 relaxed it at that spin, aiming at forces under 0.05 eV/Å. Each method was then made self-consistent at that one structure and spin, from HSE06's orbitals. To show the one k-point's error, which is probably smaller in the hybrids, PBEsol was also run on a 2×2×2 Monkhorst–Pack mesh. The contact term includes VASP's perturbative term for the core's polarisation at C, which VASP finds with a GGA's potential in every method. It leaves out the frozen core's polarisation at Mg and Si. The calculation is scalar-relativistic, with no spin–orbit coupling, and so has no g shift and no orbital term. It has no vibrations either. Nuclear spins, moments and abundances are from EasySpin's table, after Stone (IAEA INDC(NDS)-0658 and 0650).", "lab_check": "For nuclei other than transition-metal guests' own, the method passed its check against 73 measured couplings of 45 centres: HSE06's median error in a coupling's size was 7%, with 65 within 30%. DD-PBE0's was 7%, r²SCAN's 10% and PBEsol's 19%. HSE06's median error in 16 measured quadrupole couplings' sizes was 8%, and 58 of 71 centres had the point group of their source's model. Signs weren't checked, and many of the measured values were read from abstracts or from others' tables. Another 8 measured centres have no finished calculation.", "known_error": "In tests in HSE06 on a few centres, the largest coupling of the atom with the most spin changed by up to 7% in a cell twice as large (5 centres, in SiC, AlN, Si₃N₄ and HfO₂), by up to 3% with a higher cutoff and finer grids (9 centres), and by under 1% when relaxed further (10). In the first two of those tests, weaker couplings changed by up to 11% and 6%. All of those were at the Γ point. For five more centres in smaller cells of InGaZnO₄, In₂O₃ and ZnO, three of them at a mean-value point, the higher cutoff and finer grids changed none by over 4%. In narrower gaps the spin reaches further, and the errors are larger: for Se⁺ in Si, in PBEsol, 512 sites on a mesh changed the nearest Si's coupling by about 20%, and a weaker one by over a factor of two. Each PAW file was tested on a few small radicals or free ions, against all-electron X2C in PySCF in the same functional, with the coupling's operator by our own code. Each isotope below has VASP's error in a for the worst test with s-like spin, and for the worst with pure p or d spin, whose a comes from polarisation alone, where there was such a test. Those errors are percentages of the all-electron HSE06 value, and a positive one lies on the side away from zero. With p or d spin, much of r²SCAN's and PBEsol's difference from HSE06 in a is this error in the core's treatment, so b and the atoms' spins compare the functionals more fairly. The field gradients weren't tested in that way. Quadrupole couplings of B, Zn, Ga, Ge and In may be somewhat off. Searching 61 defects again, with three times the random moves, found a lower state at 7 of their 183 stable charges (4%).", "definitions": "Couplings are for H = S·A·I, with the state's whole spin S, and include the sign of the isotope's magnetic moment. The isotropic part a is the contact term. The axial part b is half of the dipolar principal value of largest size, so an axial tensor has a + 2b along its axis and a − b across it. At g = 2, 28.0 MHz splits a line by 1 mT. Vzz is the electric field gradient's principal value of largest size, and η is |Vxx − Vyy|/|Vzz|. In the methods other than HSE06, b and Vzz are from the principal values whose axes lie nearest to HSE06's. An atom's spin is the net spin, in electrons, of all the space that is nearer to it than to any other atom, so a vacancy's is shared among its neighbours. The parts by angular momentum are those within its PAW sphere, which misses much of a diffuse orbital and can take in some of a neighbour's. Places are in Å from the defect's middle. They and the axes are in the Cartesian frame of the primitive cell below. A small v is a vacancy.", "structure_in_HSE06": {"in_words": "One Mg lies on a 4-fold site of Si, with 4 C at 2.10 to 2.16 Å. One H lies between the sites, with 1 C at 1.09 Å. Those two atoms are 3.19 Å apart.", "atoms_as_element_x_y_z_spin": ["Mg 1.30 -0.75 0.53 0.09", "H -1.30 0.75 -0.53 0.00", "C -0.43 0.24 -0.13 0.01", "Si -0.14 0.08 -1.99 0.00", "Si -1.77 -0.85 0.66 0.00", "Si -0.14 1.95 0.66 0.00", "C 3.12 0.19 -0.06 0.44", "C 1.39 -2.79 -0.07 0.44", "C -1.69 2.79 0.01 0.01", "C -3.27 0.07 0.01 0.01", "C 1.40 -0.80 2.69 0.36", "Si -3.24 0.08 -1.90 0.00", "Si -1.68 2.76 -1.90 0.00", "Si -3.24 1.87 0.63 0.00", "C -1.69 -0.81 -2.54 0.00", "C -0.14 1.87 -2.54 0.00"]}, "spin_on_all_atoms_by_element": {"HSE06": {"C": 1.85, "H": 0.0, "Mg": 0.09, "Si": 0.06}, "DD-PBE0": {"C": 1.82, "H": 0.0, "Mg": 0.09, "Si": 0.09}, "r²SCAN": {"C": 1.86, "H": 0.0, "Mg": 0.08, "Si": 0.05}, "PBEsol": {"C": 1.78, "H": 0.0, "Mg": 0.07, "Si": 0.15}, "PBEsol on the mesh": {"C": 1.76, "H": 0.0, "Mg": 0.09, "Si": 0.15}}, "isotopes": {"²⁵Mg": {"I": "5/2", "γ/2π_MHz/T": -2.608, "Q_barn": 0.199, "natural_abundance_percent": 10.0, "tests_on_radicals": {"with s-like spin": {"all_electron_a_in_HSE06_MHz": -177, "VASP's_error_percent": {"HSE06": 0, "r²SCAN": -6, "PBEsol": 0}}, "VASP's_error_in_b_in_HSE06_percent": 1}}, "¹H": {"I": "1/2", "γ/2π_MHz/T": 42.577, "natural_abundance_percent": 99.9885, "tests_on_radicals": {"with s-like spin": {"all_electron_a_in_HSE06_MHz": 1440, "VASP's_error_percent": {"HSE06": 0, "r²SCAN": 1, "PBEsol": 0}}}}, "¹³C": {"I": "1/2", "γ/2π_MHz/T": 10.708, "natural_abundance_percent": 1.07, "tests_on_radicals": {"with s-like spin": {"all_electron_a_in_HSE06_MHz": 288, "VASP's_error_percent": {"HSE06": 1, "r²SCAN": 9, "PBEsol": 5}}, "with pure p spin": {"all_electron_a_in_HSE06_MHz": 83.2, "VASP's_error_percent": {"HSE06": 5, "r²SCAN": 40, "PBEsol": 19}}, "VASP's_error_in_b_in_HSE06_percent": 3}}, "²⁹Si": {"I": "1/2", "γ/2π_MHz/T": -8.465, "natural_abundance_percent": 4.6832, "tests_on_radicals": {"with s-like spin": {"all_electron_a_in_HSE06_MHz": -416, "VASP's_error_percent": {"HSE06": 1, "r²SCAN": -5, "PBEsol": 2}}, "with pure p spin": {"all_electron_a_in_HSE06_MHz": -145, "VASP's_error_percent": {"HSE06": 3, "r²SCAN": -15, "PBEsol": 8}}, "VASP's_error_in_b_in_HSE06_percent": -1}}}, "about_the_shells": "No symmetry was imposed on the runs. The approximate point group has those of the crystal's operations that keep the nearby atoms within 0.07 Å (0.2 Å in a flexible network, if its bonds match), and the main spins and their couplings within 15%, in HSE06 or on a mesh if one was run. Spins and tensors are averaged over it, since the supercell and its k-point often have less symmetry than the defect. Where they split like nuclei by more than that, the group found is too low. A shell is the nuclei of one element that lie about as far from the defect's middle and whose principal values match within about 5% of the largest, by symmetry or by chance. Its values are their mean, and its place, neighbours and axis are those of one of them. Only the defect's own atoms, those with the most spin and the most strongly coupled are given, and none that lies nearly as close to the defect's image in the next cell. The values are for one frozen structure, whose spin can be gathered on fewer atoms than ESR finds. A real centre that hops or tunnels between like distortions shows their average, and one on another of the host's sites may differ.", "approximate_point_group": "Cs", "shells": [{"nucleus": "²⁵Mg", "count": 1, "role": "the defect's own", "place_Å": "1.30 -0.75 0.53", "from_the_nearest_atom_with_the_most_spin_Å": 2.13, "neighbours": "4 C at 2.10 to 2.16 Å", "spin_on_each_atom": {"HSE06": 0.092, "DD-PBE0": 0.088, "r²SCAN": 0.083, "PBEsol": 0.073, "PBEsol on the mesh": 0.088}, "spin_in_its_sphere_in_HSE06": {"s": -0.01, "p": 0.035, "d": 0.014}, "isotropic_a_MHz": {"HSE06": 12.8, "DD-PBE0": 9.59, "r²SCAN": 6.81, "PBEsol": 3.33, "PBEsol on the mesh": 3.83}, "axial_b_MHz": {"HSE06": 1.66, "DD-PBE0": 1.5, "r²SCAN": 1.37, "PBEsol": 1.09, "PBEsol on the mesh": 1.31}, "principal_values_in_HSE06_MHz": [16.1, 11.4, 10.9], "axis_of_b_in_HSE06": "0.78 -0.45 0.42", "quadrupole_coupling_eQVzz/h_MHz": {"PBEsol": -0.4, "PBEsol on the mesh": -1.82}, "η_in_HSE06": 0.56}, {"nucleus": "¹H", "count": 1, "role": "the defect's own", "place_Å": "-1.30 0.75 -0.53", "from_the_nearest_atom_with_the_most_spin_Å": 4.47, "neighbours": "1 C at 1.09 Å", "spin_on_each_atom": {"HSE06": -0.001, "DD-PBE0": 0.0, "r²SCAN": 0.0, "PBEsol": 0.001, "PBEsol on the mesh": 0.001}, "spin_in_its_sphere_in_HSE06": {"s": -0.001}, "isotropic_a_MHz": {"HSE06": -2.67, "DD-PBE0": -2.15, "r²SCAN": -2.07, "PBEsol": -1.25, "PBEsol on the mesh": -1.22}, "axial_b_MHz": {"HSE06": 0.72, "DD-PBE0": 0.71, "r²SCAN": 0.72, "PBEsol": 0.67, "PBEsol on the mesh": 0.58}, "principal_values_in_HSE06_MHz": [-3.5, -3.3, -1.23], "axis_of_b_in_HSE06": "0.81 -0.47 0.35"}, {"nucleus": "¹³C", "count": 2, "role": "the one with the most spin in HSE06", "place_Å": "1.39 -2.79 -0.07", "neighbours": "3 Si at 1.85 to 1.87 Å and 1 Mg at 2.13 Å", "spin_on_each_atom": {"HSE06": 0.436, "DD-PBE0": 0.397, "r²SCAN": 0.383, "PBEsol": 0.299, "PBEsol on the mesh": 0.333}, "spin_in_its_sphere_in_HSE06": {"s": 0.013, "p": 0.236}, "isotropic_a_MHz": {"HSE06": 18.5, "DD-PBE0": 14.8, "r²SCAN": 27.3, "PBEsol": 9.81, "PBEsol on the mesh": 11.4}, "core's_part_of_a_in_HSE06_MHz": -24.3, "axial_b_MHz": {"HSE06": 20.6, "DD-PBE0": 18.7, "r²SCAN": 18.3, "PBEsol": 13.4, "PBEsol on the mesh": 15.3}, "principal_values_in_HSE06_MHz": [59.7, -2.69, -1.49], "axis_of_b_in_HSE06": "0.06 0.93 0.35"}, {"nucleus": "¹³C", "count": 1, "place_Å": "1.40 -0.80 2.69", "from_the_nearest_atom_with_the_most_spin_Å": 3.39, "neighbours": "3 Si at 1.85 to 1.86 Å and 1 Mg at 2.16 Å", "spin_on_each_atom": {"HSE06": 0.364, "DD-PBE0": 0.335, "r²SCAN": 0.315, "PBEsol": 0.252, "PBEsol on the mesh": 0.3}, "spin_in_its_sphere_in_HSE06": {"s": 0.012, "p": 0.198}, "isotropic_a_MHz": {"HSE06": 20.0, "DD-PBE0": 16.0, "r²SCAN": 25.0, "PBEsol": 10.5, "PBEsol on the mesh": 13.9}, "core's_part_of_a_in_HSE06_MHz": -20.2, "axial_b_MHz": {"HSE06": 17.1, "DD-PBE0": 15.7, "r²SCAN": 14.9, "PBEsol": 11.1, "PBEsol on the mesh": 13.5}, "principal_values_in_HSE06_MHz": [54.2, 3.52, 2.24], "axis_of_b_in_HSE06": "-0.08 0.05 1.00"}, {"nucleus": "²⁹Si", "count": 2, "place_Å": "2.95 -3.48 0.64", "from_the_nearest_atom_with_the_most_spin_Å": 1.85, "neighbours": "4 C at 1.85 to 1.88 Å", "spin_on_each_atom": {"HSE06": -0.002, "DD-PBE0": 0.0, "r²SCAN": -0.002, "PBEsol": 0.005, "PBEsol on the mesh": 0.004}, "spin_in_its_sphere_in_HSE06": {"s": -0.003, "p": -0.006, "d": 0.007}, "isotropic_a_MHz": {"HSE06": 13.5, "DD-PBE0": 11.8, "r²SCAN": 12.3, "PBEsol": 8.04, "PBEsol on the mesh": 8.05}, "axial_b_MHz": {"HSE06": 0.22, "DD-PBE0": 0.22, "r²SCAN": 0.29, "PBEsol": 0.23, "PBEsol on the mesh": 0.21}, "principal_values_in_HSE06_MHz": [13.9, 13.3, 13.2], "axis_of_b_in_HSE06": "0.73 0.28 0.62"}, {"nucleus": "²⁹Si", "count": 2, "place_Å": "-0.17 -3.50 0.64", "from_the_nearest_atom_with_the_most_spin_Å": 1.86, "neighbours": "4 C at 1.86 to 1.88 Å", "spin_on_each_atom": {"HSE06": 0.004, "DD-PBE0": 0.005, "r²SCAN": 0.003, "PBEsol": 0.009, "PBEsol on the mesh": 0.009}, "spin_in_its_sphere_in_HSE06": {"s": -0.003, "p": -0.003, "d": 0.009}, "isotropic_a_MHz": {"HSE06": 12.3, "DD-PBE0": 10.8, "r²SCAN": 11.2, "PBEsol": 7.03, "PBEsol on the mesh": 6.75}, "axial_b_MHz": {"HSE06": -0.57, "DD-PBE0": -0.57, "r²SCAN": -0.54, "PBEsol": -0.47, "PBEsol on the mesh": -0.56}, "principal_values_in_HSE06_MHz": [13.1, 12.6, 11.1], "axis_of_b_in_HSE06": "0.79 0.55 -0.26"}, {"nucleus": "²⁹Si", "count": 2, "place_Å": "1.40 -2.62 -1.93", "from_the_nearest_atom_with_the_most_spin_Å": 1.87, "neighbours": "4 C at 1.87 to 1.89 Å", "spin_on_each_atom": {"HSE06": 0.008, "DD-PBE0": 0.009, "r²SCAN": 0.006, "PBEsol": 0.011, "PBEsol on the mesh": 0.013}, "spin_in_its_sphere_in_HSE06": {"s": -0.002, "p": -0.003, "d": 0.009}, "isotropic_a_MHz": {"HSE06": 11.4, "DD-PBE0": 10.1, "r²SCAN": 10.6, "PBEsol": 6.54, "PBEsol on the mesh": 6.4}, "axial_b_MHz": {"HSE06": -0.8, "DD-PBE0": -0.77, "r²SCAN": -0.69, "PBEsol": -0.61, "PBEsol on the mesh": -0.64}, "principal_values_in_HSE06_MHz": [12.3, 12.1, 9.85], "axis_of_b_in_HSE06": "0.02 -0.07 1.00"}, {"nucleus": "²⁹Si", "count": 1, "place_Å": "2.95 -1.70 3.16", "from_the_nearest_atom_with_the_most_spin_Å": 3.74, "neighbours": "4 C at 1.85 to 1.90 Å", "spin_on_each_atom": {"HSE06": -0.002, "DD-PBE0": 0.0, "r²SCAN": -0.002, "PBEsol": 0.004, "PBEsol on the mesh": 0.004}, "spin_in_its_sphere_in_HSE06": {"s": -0.002, "p": -0.006, "d": 0.006}, "isotropic_a_MHz": {"HSE06": 10.5, "DD-PBE0": 9.31, "r²SCAN": 9.84, "PBEsol": 6.39, "PBEsol on the mesh": 6.89}, "axial_b_MHz": {"HSE06": 0.17, "DD-PBE0": 0.16, "r²SCAN": 0.22, "PBEsol": 0.16, "PBEsol on the mesh": 0.17}, "principal_values_in_HSE06_MHz": [10.9, 10.4, 10.4], "axis_of_b_in_HSE06": "0.75 -0.43 -0.50"}], "zero_field_splitting": {"about": "It's for H = D(Sz² − S(S+1)/3) + E(Sx² − Sy²), and has only the electrons' magnetic dipole interaction, in one spin-polarised determinant. That leaves out spin–orbit coupling, which matters beside heavier atoms, or where two spins share one atom or a diatomic. It isn't corrected for spin contamination, which can change it by tens of per cent. A D or an E under about 150 MHz can be wholly the supercell's, and where E is near D/3, D's sign means little. Unless symmetry makes it zero, a small E beside a large D is rough, and is given only as a bound. It missed its check against 8 measured centres in diamond, SiC and h-BN: HSE06's median error in D's size was 42%, with 6 too large, and PBEsol's was 23%.", "D_MHz": {"HSE06": 1512, "DD-PBE0": 1353, "r²SCAN": 1376, "PBEsol": 1038}, "size_of_E_MHz": {"HSE06": 157, "DD-PBE0": 125, "r²SCAN": 131, "PBEsol": 81}, "axis_in_HSE06": "0.80 -0.46 0.39"}, "agreement_between_methods": {"about": "Each is against HSE06. The overlap is 1 − Σ|s − s′|/Σ(|s| + |s′|) over all atoms, and is 1 where their spins are the same. The counts and the mean are over the shells above that have a principal value of 5 MHz or more in HSE06, and the mean is of the changes' sizes, in the principal value whose axis lies nearest to that of HSE06's largest.", "DD-PBE0": {"overlap_of_the_atoms'_spins": 0.94, "shells_with_the_same_sign_of_a": "7 of 7", "same_strongest_shell": true, "mean_change_in_the_largest_principal_value_percent": 13}, "r²SCAN": {"overlap_of_the_atoms'_spins": 0.91, "shells_with_the_same_sign_of_a": "7 of 7", "same_strongest_shell": true, "mean_change_in_the_largest_principal_value_percent": 11}, "PBEsol": {"overlap_of_the_atoms'_spins": 0.8, "shells_with_the_same_sign_of_a": "7 of 7", "same_strongest_shell": true, "mean_change_in_the_largest_principal_value_percent": 44}}, "host_crystal": {"space_group": "P6_3mc", "primitive_cell_Å": ["3.0779 0.0000 0.0000", "-1.5390 2.6655 0.0000", "0.0000 0.0000 10.0772"], "supercell_matrix": [[0, 4, 0], [2, -1, -1], [-5, -2, 0]], "nearest_image_Å": 12.3}, "run_times": ["a rough start in PBEsol or PBEsol+U, an HSE06 relaxation, and the couplings in HSE06 and then in the three other methods, and in PBEsol on a mesh, in VASP (161 atoms): 4,283 s on 16 vCPUs (AMD EPYC)."]}